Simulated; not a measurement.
{"material": "amorphous SiO₂/largely crystalline HfO₂ with an oxide layer of 50% C and 50% Ca", "family": "dipole layers between amorphous silica and largely crystalline hafnia", "design": {"dopant": "C", "codopant": "Ca", "share": 50}, "added_cations_1e14_per_cm2": {"C": 3.63, "Ca": 3.63}, "method": "Learned potentials made this structure. NEP89 quenched the two films, and PET-MAD relaxed them, and then, with every mass set to 25 u, melted the middle of the stack at 5000 K, held it at 3200 K for 4.5 ps, cooled it to 1400 K in 9 ps and then to 100 K, and relaxed it. r²SCAN at 500 eV (PAW, Γ point, dipole correction) then relaxed it for up to 12 steps, towards 0.12 eV/Å. Atoms tagged 0 stayed where the potentials put them, and those tagged 2 moved as one body. The undoped stacks' and crystalline oxides' values were calculated beforehand in the DFT code, with the same PAW files. A threshold shift is the vacuum step of a blank, which is the same stack with a layer of HfO₂, less this stack's. In trials with C alone, no chain of bonds joined the silica to the hafnia in 12 of 16 cells. The shift of such a cell is that of two separate faces with the oxide between them, and not of a bonded gate stack. About half of the carbon was free CO₂.", "check_against_measurements": "This method missed its check: for six elements, differences between mean shifts were 0.32 V off, where 0.25 was allowed and predicting no change gives 0.44. That supports a large change's direction, and not its size. The other quantities are unchecked. No measured shift was compared for C. No measured shift was compared for Ca.", "limits": "There is no silicon channel, gate metal or fixed charge, and the layer was put at the interface by hand. The potentials have no explicit long-range electrostatics. PET-MAD's energies favour large dipoles more than r²SCAN's do, so it probably exaggerates differences between layers. The slab's free faces can set its gap. The melt's height is fixed by an assumed volume for each oxide, which the added thickness mostly repeats.", "note": "This is one small glass. Its step scatters from glass to glass by 0.6 to 1.2 V, depending on the layer, so only the mean of many is a prediction. A state's shares are as the DFT code divides it among the atoms, and another division would give other shares.", "zero_of_the_shifts": "The blank only adds HfO₂ to HfO₂, which should shift nothing, yet its vacuum step lies 0.26 ± 0.05 V from that of the stack with no layer, for an unknown cause. So the zero of these shifts is unsure by about that much, and those from the blank were mostly more negative than the measured ones.", "threshold_shift_of_all_cells_V": {"mean": -0.777, "standard_error": 0.092, "cells": 124, "mean_from_the_stack_with_no_layer": -0.517}, "r2SCAN": {"vacuum_step_hafnia_less_silica_eV": 1.067, "slab_gap_eV": 2.675, "highest_filled_state_shares": {"O": 0.95, "Si": 0.0, "Hf": 0.04, "Ca": 0.0, "C": 0.0}, "lowest_empty_state_shares": {"O": 0.55, "Si": 0.17, "Hf": 0.0, "Ca": 0.0, "C": 0.28}, "threshold_shift_V": -2.659, "largest_force_left_eV_per_angstrom": 1.218, "dopants": {"C": {"effective_coordination_number": 2.39, "oxygen_bond_angstrom": 1.221, "share_of_its_oxygens_on_Si": 0.2, "share_of_its_oxygens_on_Hf": 0.2}, "Ca": {"effective_coordination_number": 4.92, "oxygen_bond_angstrom": 2.336, "share_of_its_oxygens_on_Si": 0.12, "share_of_its_oxygens_on_Hf": 0.69}}, "Si_O_Si_bridges": 45, "oxygens_on_one_Si": 6, "O_O_bonds": 0}, "structure_from_the_learned_potentials": {"cell_angstrom": [10.5, 10.5, 29.0], "elements": "O O O Si O Si O Si O O O Si Si O Si O Si O O Si O O O Si Si O O O Si Si O Si O Si O Si O Si O Si O O Si O Si O O O O Si O O O O O O O O O O Si O Si O Si O O O O O Si O O O O O Hf O Hf Hf Hf Hf O O O O Hf O O Hf O O Hf O O Hf O O Hf O O O Hf O O O O Hf O Hf Hf O O O Hf O Hf O Hf O Hf O O Hf O O O O O O O O O O Hf Hf O Hf O Hf O O Hf O Ca C O O O O C Ca C O O O O O Ca O O O Ca C", "tags": "00010110010111000001011011011100011010101001101101001010110000110101000111112111221121212222221222112111212122122211121211122221211211212212211211111111111111111111", "positions_angstrom": [[5.747, 2.725, 7.389], [1.735, 3.892, 5.42], [0.318, 4.396, 7.567], [6.202, 3.185, 8.837], [6.294, 5.914, 7.249], [5.596, 2.124, 14.484], [1.285, 3.931, 9.854], [0.259, 4.372, 5.939], [9.318, 0.576, 5.158], [8.505, 5.715, 12.447], [5.131, 6.697, 5.153], [9.697, 8.865, 11.01], [0.485, 5.072, 9.039], [0.268, 2.288, 11.717], [8.843, 1.992, 5.819], [10.344, 5.91, 5.536], [7.461, 5.685, 8.351], [9.013, 8.357, 5.798], [1.593, 8.544, 7.522], [6.743, 7.903, 10.413], [6.5, 4.325, 5.198], [5.572, 8.78, 9.693], [9.738, 10.274, 11.858], [5.953, 2.95, 5.8], [1.49, 8.072, 9.05], [3.793, 5.244, 17.98], [3.918, 0.04, 8.385], [9.688, 5.481, 10.002], [9.855, 5.915, 11.609], [4.215, 8.941, 8.78], [9.634, 3.344, 5.329], [9.035, 6.769, 6.0], [1.346, 0.962, 8.191], [1.231, 3.592, 11.461], [5.991, 2.987, 15.837], [6.416, 5.857, 5.619], [0.297, 8.873, 9.799], [2.049, 9.017, 6.04], [6.166, 2.319, 10.161], [10.226, 0.905, 8.222], [6.998, 6.532, 9.597], [4.352, 7.884, 7.492], [3.193, 3.701, 6.148], [1.33, 6.461, 8.999], [6.904, 5.785, 12.419], [0.735, 9.336, 5.182], [2.95, 8.437, 9.685], [6.561, 4.481, 11.471], [9.304, 1.963, 7.388], [6.752, 2.845, 11.649], [8.743, 6.346, 7.573], [9.842, 10.011, 7.495], [0.501, 4.927, 12.165], [4.4, 3.028, 5.235], [8.138, 8.722, 10.505], [3.531, 5.275, 6.629], [6.59, 0.85, 14.642], [5.878, 2.62, 12.948], [7.236, 1.981, 5.484], [2.794, 10.474, 6.147], [9.833, 9.723, 5.895], [7.792, 6.409, 5.045], [9.572, 1.318, 11.285], [8.192, 2.103, 11.72], [3.943, 6.858, 6.255], [9.612, 1.088, 9.688], [7.516, 4.09, 8.668], [10.148, 7.513, 11.803], [2.828, 7.73, 5.442], [3.059, 2.506, 7.27], [2.815, 0.906, 7.5], [6.339, 7.218, 11.846], [0.873, 2.452, 18.086], [7.304, 2.239, 18.01], [4.751, 4.266, 9.202], [0.459, 7.813, 18.201], [0.494, 5.5, 23.525], [4.011, 2.617, 18.097], [0.642, 1.442, 19.767], [2.065, 9.106, 18.534], [2.245, 8.165, 22.42], [7.493, 5.501, 23.525], [4.011, 1.867, 14.6], [10.079, 4.228, 15.618], [7.495, 6.753, 21.941], [5.46, 0.213, 19.759], [9.244, 8.164, 22.423], [5.764, 2.695, 20.349], [7.492, 4.029, 22.137], [5.741, 2.913, 22.427], [0.493, 9.279, 22.137], [9.242, 4.353, 23.952], [7.495, 0.248, 23.531], [7.492, 1.502, 21.949], [7.821, 10.131, 19.257], [0.494, 0.248, 23.531], [5.748, 9.601, 23.952], [2.244, 4.351, 23.954], [4.06, 1.602, 19.865], [2.517, 0.278, 19.608], [7.496, 9.282, 22.134], [5.767, 7.843, 20.326], [7.431, 6.266, 19.708], [7.351, 5.006, 18.03], [5.738, 1.545, 23.903], [9.21, 5.352, 19.912], [2.242, 6.793, 23.892], [0.431, 6.436, 19.785], [5.743, 6.796, 23.895], [3.992, 5.501, 23.523], [5.617, 4.24, 17.58], [3.99, 4.028, 22.135], [9.242, 9.6, 23.955], [9.245, 1.543, 23.903], [2.264, 4.064, 18.614], [9.298, 7.921, 20.256], [7.473, 0.946, 16.416], [2.241, 1.541, 23.906], [9.18, 8.89, 18.408], [5.741, 4.355, 23.949], [5.927, 9.086, 18.669], [0.162, 10.301, 18.767], [0.696, 5.138, 18.201], [2.241, 2.91, 22.43], [0.493, 6.752, 21.94], [3.994, 6.753, 21.939], [2.246, 9.599, 23.95], [5.594, 5.358, 19.723], [9.246, 6.794, 23.897], [7.445, 7.736, 18.234], [8.864, 10.015, 16.667], [0.493, 1.501, 21.948], [2.31, 5.399, 20.13], [4.022, 8.239, 18.408], [9.242, 2.913, 22.428], [3.988, 6.579, 19.755], [3.99, 1.502, 21.948], [5.746, 8.165, 22.42], [9.258, 2.277, 20.156], [3.996, 0.248, 23.53], [3.998, 9.281, 22.136], [2.261, 2.752, 20.302], [7.35, 1.463, 19.841], [0.494, 4.028, 22.138], [0.371, 0.603, 16.386], [4.303, 4.982, 10.036], [5.578, 5.631, 15.987], [3.824, 5.742, 10.728], [0.713, 2.416, 14.943], [6.462, 5.698, 13.979], [10.172, 3.012, 15.44], [2.628, 3.582, 14.192], [5.374, 5.468, 14.754], [2.65, 3.394, 12.07], [3.743, 9.536, 13.204], [5.931, 10.298, 17.06], [4.314, 5.119, 14.213], [9.206, 2.192, 15.893], [9.293, 3.918, 17.953], [2.224, 9.977, 16.778], [3.95, 0.457, 11.382], [2.182, 7.917, 20.283], [3.969, 0.716, 16.474], [3.845, 10.254, 12.298]]}, "structure_after_r2SCAN": {"cell_angstrom": [10.5, 10.5, 29.0], "elements": "O O O Si O Si O Si O O O Si Si O Si O Si O O Si O O O Si Si O O O Si Si O Si O Si O Si O Si O Si O O Si O Si O O O O Si O O O O O O O O O O Si O Si O Si O O O O O Si O O O O O Hf O Hf Hf Hf Hf O O O O Hf O O Hf O O Hf O O Hf O O Hf O O O Hf O O O O Hf O Hf Hf O O O Hf O Hf O Hf O Hf O O Hf O O O O O O O O O O Hf Hf O Hf O Hf O O Hf O Ca C O O O O C Ca C O O O O O Ca O O O Ca C", "tags": "00010110010111000001011011011100011010101001101101001010110000110101000111112111221121212222221222112111212122122211121211122221211211212212211211111111111111111111", "positions_angstrom": [[5.747, 2.725, 7.389], [1.735, 3.892, 5.42], [0.318, 4.396, 7.567], [6.248, 3.129, 8.843], [6.294, 5.914, 7.249], [6.081, 1.035, 14.204], [1.354, 3.897, 9.874], [0.259, 4.372, 5.939], [9.318, 0.576, 5.158], [8.473, 5.556, 12.387], [5.131, 6.697, 5.153], [9.678, 8.757, 11.024], [0.539, 5.021, 9.061], [0.47, 2.154, 11.683], [8.843, 1.992, 5.819], [10.344, 5.91, 5.536], [7.461, 5.685, 8.351], [9.013, 8.357, 5.798], [1.593, 8.544, 7.522], [6.707, 7.81, 10.488], [6.5, 4.325, 5.198], [5.546, 8.708, 9.746], [9.786, 10.186, 11.809], [5.953, 2.95, 5.8], [1.486, 8.018, 9.038], [4.401, 3.656, 17.493], [3.918, 0.04, 8.385], [9.725, 5.44, 9.98], [9.854, 5.804, 11.614], [4.213, 8.928, 8.803], [9.634, 3.344, 5.329], [9.035, 6.769, 6.0], [1.346, 0.962, 8.191], [1.341, 3.539, 11.506], [6.621, 1.907, 15.424], [6.416, 5.857, 5.619], [0.246, 8.74, 9.777], [2.049, 9.017, 6.04], [6.336, 2.143, 10.067], [10.226, 0.905, 8.222], [6.973, 6.476, 9.609], [4.352, 7.884, 7.492], [3.193, 3.701, 6.148], [1.39, 6.406, 8.959], [6.866, 5.581, 12.466], [0.735, 9.336, 5.182], [2.934, 8.412, 9.675], [6.502, 4.193, 11.617], [9.304, 1.963, 7.388], [6.86, 2.578, 11.613], [8.743, 6.346, 7.573], [9.842, 10.011, 7.495], [0.511, 4.831, 12.145], [4.4, 3.028, 5.235], [8.104, 8.626, 10.563], [3.531, 5.275, 6.629], [7.036, -0.292, 14.16], [6.069, 1.842, 12.746], [7.236, 1.981, 5.484], [2.794, 10.474, 6.147], [9.833, 9.723, 5.895], [7.792, 6.409, 5.045], [9.718, 1.25, 11.287], [8.407, 2.127, 11.674], [3.943, 6.858, 6.255], [9.654, 1.044, 9.685], [7.516, 4.09, 8.668], [10.118, 7.41, 11.826], [2.828, 7.73, 5.442], [3.059, 2.506, 7.27], [2.815, 0.906, 7.5], [6.316, 7.026, 11.866], [1.617, 0.716, 17.537], [8.216, 0.32, 17.358], [4.765, 4.099, 9.32], [1.223, 6.096, 17.643], [1.25, 3.737, 22.97], [4.761, 1.017, 17.6], [1.394, -0.299, 19.24], [2.82, 7.403, 17.996], [3.001, 6.401, 21.865], [8.249, 3.738, 22.97], [4.522, 0.678, 14.413], [11.185, 2.452, 14.841], [8.251, 4.99, 21.386], [6.174, -1.472, 18.942], [9.999, 6.401, 21.868], [6.549, 0.933, 19.769], [8.248, 2.266, 21.582], [6.496, 1.15, 21.872], [1.249, 7.516, 21.582], [9.998, 2.59, 23.397], [8.251, -1.515, 22.976], [8.247, -0.261, 21.394], [8.553, 8.324, 18.737], [1.25, -1.516, 22.976], [6.504, 7.838, 23.397], [2.999, 2.588, 23.399], [4.804, -0.105, 19.302], [3.253, -1.444, 19.09], [8.252, 7.518, 21.578], [6.526, 6.153, 19.744], [8.22, 4.542, 19.192], [8.106, 3.196, 17.628], [6.494, -0.218, 23.348], [9.985, 3.603, 19.395], [2.998, 5.03, 23.337], [1.166, 4.703, 19.237], [6.499, 5.033, 23.339], [4.748, 3.737, 22.968], [6.235, 2.714, 17.234], [4.746, 2.264, 21.579], [9.997, 7.836, 23.4], [10.001, -0.22, 23.348], [2.979, 2.355, 18.111], [10.04, 6.164, 19.68], [8.254, -0.814, 15.762], [2.997, -0.222, 23.35], [9.937, 7.147, 17.836], [6.497, 2.592, 23.394], [6.697, 7.308, 18.046], [0.901, 8.578, 18.217], [1.422, 3.413, 17.63], [2.997, 1.147, 21.874], [1.249, 4.989, 21.384], [4.75, 4.99, 21.384], [3.002, 7.835, 23.395], [6.292, 3.692, 19.198], [10.002, 5.031, 23.342], [8.243, 5.962, 17.653], [9.666, 8.304, 16.059], [1.249, -0.263, 21.392], [3.008, 3.665, 19.635], [4.76, 6.542, 17.848], [9.997, 1.149, 21.873], [4.679, 4.91, 19.233], [4.746, -0.262, 21.392], [6.502, 6.401, 21.865], [10.001, 0.524, 19.587], [4.752, -1.515, 22.975], [4.754, 7.517, 21.581], [2.995, 1.016, 19.754], [8.115, -0.315, 19.263], [1.249, 2.264, 21.582], [1.167, -1.065, 15.942], [4.361, 4.84, 10.168], [6.339, 4.472, 15.921], [3.937, 5.651, 10.839], [1.508, 0.477, 14.228], [6.305, 5.533, 13.955], [11.045, 1.204, 14.72], [3.052, 2.406, 14.068], [5.712, 4.601, 14.828], [2.778, 3.355, 12.072], [3.457, 8.843, 13.225], [6.79, 8.439, 16.314], [4.689, 4.08, 14.415], [9.983, 0.573, 15.204], [10.046, 2.154, 17.402], [3.017, 8.301, 16.262], [3.62, 0.009, 11.608], [2.936, 6.192, 19.724], [4.802, -1.111, 15.752], [3.544, 9.696, 12.436]]}, "run_times": ["melt and quench of 2 cells with the learned potential PET-MAD, 64 runs (164 atoms): 2,156 to 4,932 s each on 4 vCPUs (AMD EPYC, Intel Xeon).", "r²SCAN relaxation, 125 runs (164 atoms): 141 to 1,114 s each on 16 vCPUs (AMD EPYC, Intel Xeon).", "HSE06 single point, 4 runs (164 atoms): 451 to 696 s each on 16 vCPUs (AMD EPYC)."]}